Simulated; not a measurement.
{"formula": "BiAsS3", "space_group": "Pnma", "property": "band gap under pressure", "method": {"name": "r²SCAN+rVV10, from cells of slightly less and more volume with the shape and atoms relaxed, at 0 K", "program": "dft", "known_error": "In our tests of r²SCAN on nine mostly stiff crystals without moments, the gap's dE/d ln V was on average 1.0 eV from the measured one and its dE/dP 7 meV per GPa, though a soft crystal's error per GPa can be many times that."}, "notes": ["The remaining notes are on the crystal's structure and ground state.", "The ground state's two gaps alone don't show whether spin–orbit coupling has inverted the bands.", "Without spin–orbit coupling, the gap in r²SCAN+rVV10 of a compound of Pb, Bi or Po can be far wider than the real one, as it is in PbTe and Bi₂Te₃.", "With spin–orbit coupling a gap in r²SCAN+rVV10 is usually too narrow, unless the bands are inverted, so it needn't be nearer the real one than the gap without."], "caution": "Some of these results are doubtful; see the notes after them.", "values": {"gap_slope_with_pressure_meV_per_GPa": -5.9, "gap_slope_with_log_volume_eV": 0.3, "least_direct_gap_slope_with_log_volume_eV": 0.3, "hydrostatic_bulk_modulus_GPa": 50.4}, "structure": {"cell": {"a": 7.889, "b": 9.791, "c": 6.417}, "sites": [["Bi", "4a", 0, 0, 0], ["As", "4c", 0.0192, 0.25, 0.483], ["S", "4c", 0.1103, 0.25, 0.8186], ["S", "8d", 0.1764, 0.0733, 0.3614]], "relaxed_in": "r²SCAN+rVV10", "starting_structure": "a calculated one from the Alexandria database"}, "ground_state": {"method": "r²SCAN+rVV10", "program": "dft", "energy_above_hull_meV_per_atom": 45, "band_gap_eV": 0.89, "band_gap_with_spin_orbit_eV": 0.35, "magnetic_order": "none"}, "notes_on_the_results": {"notes": ["With 2% less and more volume (steps of 0.02 in ln V), and the shape and atoms relaxed, the pressure changes by +1.05 and −0.97 GPa, which is a bulk modulus of 50.4 GPa. Each 1% of volume changes a by 0.43%, b by 0.51% and c by 0.06%.", "The r²SCAN+rVV10 gap changes by −8 meV when squeezed and by +4 meV when stretched, so dE/d ln V is 0.30 eV and dE/dP is −5.9 meV per GPa. The two sides differ, so that slope is rough.", "The gap stays direct, so the least direct gap has nearly the same slope.", "Its elastic constants didn't settle whether the structure is mechanically stable, and these results are for it with its symmetry kept.", "A slope of under 1 eV in the volume is within the method's error, so even its sign is unsure.", "Spin–orbit coupling more than halves the gap in r²SCAN+rVV10, so these values, which leave it out, may be far off.", "The remaining notes are on the crystal's structure and ground state.", "The crystal's relaxation began in space group Pna2_1 with 20 atoms in the primitive cell, and ended within 0.03 Å of the higher symmetry of space group Pnma."]}, "run_times": {"this_property": ["r²SCAN+rVV10 relaxation in a fixed cell, 6 runs (20 atoms, 72 k-points): from 23 s (3 steps) to 81 s (6 steps) on 16 vCPUs (AMD EPYC), summing to 4.7 min.", "r²SCAN+rVV10 single point with band energies, 3 runs (20 atoms, 54 k-points, bands at 52 k-points): 22 to 30 s each on 16 vCPUs (AMD EPYC), summing to 80 s.", "Together these used 97 vCPU-minutes."]}}